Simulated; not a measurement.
{"formula": "FrNa2BS3", "space_group": "Pmmn", "property": "spin–orbit splittings at the band edges", "method": {"name": "r²SCAN with spin–orbit coupling", "program": "dft", "known_error": "In our tests on 11 semiconductors with no atom heavier than tellurium, r²SCAN's split-off energies were typically 5% under the measured ones (in Carrier and Wei, arXiv:cond-mat/0403409), while its gaps are usually too narrow, and its spin splittings have had only one test against measurement (Sakano et al., arXiv:1205.3005)."}, "notes": ["The bands, and so the gap, were made self-consistent with spin–orbit coupling, with no atom moved.", "The crystal has an inversion, which with time reversal keeps every level twofold, so no band's spins are split.", "Coordinates of k are in the reciprocal axes of the conventional cell.", "The remaining notes are on the crystal's structure and ground state.", "Nearly all the compounds of Fr from which the hull is built are copies of like elements' compounds, so a missing competing phase is likelier than usual.", "The gap in r²SCAN+rVV10 is typically 20 to 30% too narrow, by our tests."], "values": {"r²SCAN_gap_without_the_coupling_eV": 2.79, "r²SCAN_gap_with_the_coupling_eV": 2.79, "valence_top_at": "zone-boundary point k = (0, 0, 0.5)", "conduction_bottom_at": "near k = (0, 0.06, 0)", "valence_spin_splitting_meV": 0, "valence_spin_splitting_coefficient_α_eV_Å": 0, "conduction_spin_splitting_meV": 0, "conduction_spin_splitting_coefficient_α_eV_Å": 0}, "structure": {"origin_choice": 2, "cell": {"a": 7.063, "b": 7.301, "c": 6.733}, "sites": [["Fr", "2a", 0.25, 0.25, 0.1187], ["Na", "4e", 0.25, 0.5256, 0.6291], ["B", "2b", 0.25, 0.75, 0.2264], ["S", "2b", 0.25, 0.75, 0.9575], ["S", "4f", 0.5279, 0.25, 0.6314]], "relaxed_in": "r²SCAN+rVV10", "starting_structure": "a guess, made by putting other elements into another crystal's structure, with its cell estimated from like compounds, by learned potentials and a fit to DFT's volumes"}, "ground_state": {"method": "r²SCAN+rVV10", "program": "dft", "energy_above_hull_meV_per_atom": 0, "magnetic_order": "none"}, "notes_on_the_results": {"notes": ["Without the coupling, neither edge is a threefold level that lies clear of the other bands, so no split-off energy is given."]}, "run_times": {"this_property": ["r²SCAN single point, 2 runs (14 atoms): 6 s (36 k-points) and 11 s (120 k-points) on 4 vCPUs (AMD EPYC).", "r²SCAN single point with band energies (14 atoms, 36 k-points, bands at 66 k-points): 13 s on 16 vCPUs (Intel Xeon).", "r²SCAN single point with band energies, 3 runs (14 atoms, 36 k-points): from 9 s (bands at 22 k-points) to 10 s (bands at 21 k-points) on 4 vCPUs, summing to 28 s.", "r²SCAN+SOC single point with band energies (14 atoms, 36 k-points, with a search for the band edges over many further k-points): 5.5 min on 16 vCPUs (Intel Xeon).", "Together these used 94 vCPU-minutes."]}}